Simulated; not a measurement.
{"formula": "Yb", "space_group": "Fm-3m", "property": "sound speeds, the Debye temperature, and rough estimates of the thermal conductivity", "method": {"name": "Christoffel's equation for sound, starting from the crystal as relaxed in AM05", "program": "VASP 6.6.1", "run_in": "AM05", "by_quantity": ["Debye temperature, longitudinal speed of sound, transverse speed of sound: AM05, from the elastic constants"], "in_general": "The elastic constants, from strained cells in the ground state's own method, give the speeds and the Debye temperature. Cahill's model gives the conductivity of a glass, and Slack's formula a rough one for the crystal, with no scattering calculated and the anharmonicity guessed from Poisson's ratio. In our test on 51 measured crystals, with r²SCAN's elastic constants, Slack's was typically off by a factor of 2.6, either way. The ground state's own program gives the stresses. Our own scripts fit the elastic constants to them, and apply the published formulas."}, "structure": {"cell": {"a": 5.103}, "sites": [["Yb", "4a", 0, 0, 0]], "relaxed_in": "AM05", "starting_structure": "a measured one from the Crystallography Open Database"}, "values": {"longitudinal_sound_speed_of_a_polycrystal_in_km/s": 2.08, "shear_sound_speed_of_a_polycrystal_in_km/s": 1.2, "Debye_mean_of_the_sound_speeds_in_km/s": 1.19, "highest_sound_speed_in_any_direction_in_km/s": 2.61, "lowest_sound_speed_in_any_direction_in_km/s": 0.59, "acoustic_impedance_of_a_polycrystal_in_MRayl": 18.0, "Debye_temperature_from_the_elastic_constants_in_K": 110, "least_lattice_thermal_conductivity_at_300_K_by_Cahill's_model_in_W/(m_K)": 0.24, "lattice_thermal_conductivity_at_300_K_by_Slack's_formula_in_W/(m_K)": null}, "notes_on_the_results": {"notes": ["Sound, from the elastic constants by VASP's AM05: in a polycrystal 2.08 km/s lengthwise and 1.20 in shear, from a bulk modulus of 20.9 GPa, a shear modulus of 12.4 GPa and a density of 8.65 g/cm³. Its acoustic impedance is 18.0 MRayl.", "The three waves' speeds in km/s are 1.82, 1.82 and 1.70 along a. Over all directions they range from 0.59 to 2.61.", "Debye temperature: 110 K, from a mean speed of 1.19 km/s, which is over the single crystal's directions and weights the slowest waves most.", "Cahill's model gives 0.24 W/(m K) at 300 K for the conductivity that its lattice would have as a glass, which is roughly the least that it could have.", "In AM05 it is a metal, whose electrons carry and scatter heat, so Slack's estimate is left out."]}, "run_times": {"this_calculation": ["The learned potential PET-OMat, finite-difference Hessian to precondition DFT's relaxation, 2 runs (1 atom): 1 s each on 4 vCPUs (AMD EPYC).", "VASP, AM05 relaxation in a fixed cell for the elastic constants, 2 runs (1 atom, 23×23×23 k-mesh, 1 step): 2.6 min each on 16 vCPUs (AMD EPYC).", "Together these used 83 vCPU-minutes."]}}